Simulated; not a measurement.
{"formula": "TcAl6", "space_group": "Cmcm", "property": "Seebeck coefficient against doping and temperature", "of": {"carriers": "electrons"}, "method": {"name": "Boltzmann equation at a constant relaxation time, on HSE06's bands with spin–orbit coupling, as our own script fitted them to its levels and r²SCAN's", "program": "The DFT code and BoltzTraP2 26.3.1", "known_error": "In our tests on five undoped semimetals at 300 K, it had the wrong sign in two, and missed the measured coefficients by 8 to 79 μV/K, while it gave another, Fe₂VAl, a false gap of about 1 eV. In later tests with the DFT code on ScAs and WSi₂, whose bands overlap by over 1 eV, it had the right signs, and missed their small coefficients by up to 7 μV/K. Our only test on a doped crystal whose bands overlap by over 0.1 eV in r²SCAN was Cu₃SbSe₄, which is really a semiconductor, and there it missed measured coefficients by up to 370 μV/K."}, "notes": ["Each mass is that of one parabolic band with as many electrons and the same conductivity or Seebeck coefficient. Those are of the electrons alone, and count the undoped crystal's own among them.", "The values without an axis are for grains of all orientations side by side.", "While one sign of carrier conducts, the coefficient depends on how the relaxation time changes with energy, and not on its length. The second set of values has scattering in proportion to the density of states, which in doped crystals missed measurements by more, nearly always falling short, and sometimes had the wrong sign. Among undoped semimetals it had the measured sign in CoSi, NbP, NbAs, TaAs and ScAs, but on r²SCAN's bands not in Fe₂VAl.", "Doping only moves the Fermi level in the static crystal's bands, which is crude at 10²¹ per cm³. Phonon drag and polarons are left out, and whether the crystal can be so doped or so heated isn't calculated."], "caution": "Some of these results are doubtful; see the notes after them.", "values": {"seebeck_coefficient_microvolt_per_K": null}, "structure": {"cell": {"a": 7.585, "b": 6.549, "c": 8.958}, "sites": [["Tc", "4c", 0, 0.0423, 0.25], ["Al", "8e", 0.1761, 0, 0], ["Al", "8f", 0, 0.3652, 0.1002], ["Al", "8g", 0.1815, 0.7083, 0.25]], "relaxed_in": "r²SCAN", "starting_structure": "a calculated one from the Materials Project"}, "ground_state": {"method": "r²SCAN", "program": "dft", "energy_above_hull_meV_per_atom": 14, "magnetic_order": "none"}, "notes_on_the_results": {"notes": ["The fit to HSE06's levels misses by more than our check allows. The interpolation misses further points by about 16 meV, which is more than our check allows. So the figures are only a guide, and aren't counted as this crystal's values.", "The bands are r²SCAN's, corrected by a fit to HSE06's own levels at 84 k-points. Near the edges the fit misses a point that is left out of it by about 35 meV, on average.", "The bands have an overlap of 1.84 eV, against an overlap of 1.53 eV in r²SCAN with spin–orbit coupling. A narrow gap or an overlap can change much with the method, and these results with it.", "Within 0.3 eV of their bottom, the conduction bands have minima at a point near k = (0.33, 0, 0.5) (2 valleys) and at a point near k = (0, 0.17, 0.5) (2 valleys, 0.03 eV higher). Here k is in the reciprocal axes of the conventional cell. Valleys with a barrier of under 15 meV between them count as one.", "BoltzTraP2 interpolated the bands from 785 k-points that symmetry leaves distinct, and misses further points in and around the overlap by about 16 meV.", "If the real crystal has a gap, even HSE06 may leave it too narrow or closed, since the structure was relaxed without one, which can move the bonds that set it.", "The undoped crystal's own electrons and holes change the coefficient by 10 μV/K or more up to 10²¹ per cm³ at 300 K, up to 10²¹ at 600 K and up to 10²¹ at 900 K, and the second set's often at heavier doping and lower temperature too. Those values, of which some even have their sign reversed, hang on the overlap, and on giving electrons and holes the same relaxation time.", "The undoped values hang on the overlap, and the coefficient above all on the assumption that electrons and holes have the same relaxation time.", "The highest power factor is sought among the dopings of 10¹⁷ to 10²¹ per cm³ that give the coefficient the carriers' own sign, and leave the Fermi level within 0.5 eV of the overlap. At 300, 600 and 900 K it is still rising at one of those limits. At 300, 600 and 900 K its coefficient is under 100 μV/K in size, so the carriers' own conduction of heat would leave a poor thermoelectric."]}, "run_times": {"this_property": ["r²SCAN+SOC single point with band energies, 10 runs (14 atoms, 256 k-points): from 13 s (bands at 12 k-points) to 41 s (bands at 129 k-points) on 16 vCPUs (AMD EPYC), summing to 4.7 min.", "Gaussian-process model of a hybrid's correction to the bands, 5 runs: 1 to 2 s each on 4 vCPUs (AMD EPYC), summing to 8 s.", "HSE06+SOC single point with band energies, 4 runs (14 atoms, 32 k-points, light settings): from 1.9 min (bands at 17 k-points) to 2.2 min (bands at 21 k-points) on 16 vCPUs (AMD EPYC), summing to 8.2 min.", "BoltzTraP2, band interpolation and Boltzmann transport (14 atoms, 18 bands, 785 irreducible k-points): 27 s on 4 vCPUs (AMD EPYC).", "BoltzTraP2, band interpolation and search for valleys (14 atoms, 18 bands, 785 irreducible k-points): 17 s on 4 vCPUs (AMD EPYC).", "Together these used 3.5 vCPU-hours."]}}